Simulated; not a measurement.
{"formula": "Mg4Rh2CuAu", "space_group": "R-3m", "property": "orbital make-up of the electronic states", "method": {"name": "r²SCAN, with Löwdin's projections of the states", "program": "our DFT code", "known_error": "In our tests on 61 crystals, our DFT code and VASP agreed within 0.05 eV on a centre and 1 point on a share nine times in ten, but another choice of orbitals often changes a share by 10 to 60% of itself, and typically moves a centre by 0.1 eV, or by 0.3 for an early metal's d and 0.7 for a metal's p."}, "notes": ["Our DFT code projects the states on free atoms' orbitals, made orthogonal by Löwdin's method, and our own script averages over energy, so counts and shares are approximate.", "A shell's centre is the mean energy of the middle 80% of its filled states, over all its element's atoms, and its marks are the means around their 10% and 90% points. Its count includes its share of the bonds, so a formally empty shell has one too.", "Energies are from the Fermi level, and states are counted down to −12 eV. A shell may have gaps between its marks, so its centre is a mean and needn't be a level. Weight in a distant band can pull a mark far out, and the centre too.", "Densities of states are of both spins, and are converged to about 5%, except beside narrow peaks and in dips. Those at the Fermi level are averaged over about 0.1 eV, so beside a steep edge they take in its tail.", "These states are calculated without spin–orbit coupling, which would split Au 5d."], "caution": "Some of these results are doubtful; see the notes after them.", "values": {"filled_shells": {"Rh 4d": {"electrons_per_atom": 9.0, "centre_eV": -2.12, "lower_mark_eV": -3.8, "upper_mark_eV": -1.2}, "Cu 3d": {"electrons_per_atom": 9.8, "centre_eV": -3.2, "lower_mark_eV": -3.7, "upper_mark_eV": -2.2}, "Au 5d": {"electrons_per_atom": 9.8, "centre_eV": -5.45, "lower_mark_eV": -5.9, "upper_mark_eV": -4.0}}, "states_at_the_fermi_level_per_eV_per_atom": 0.43, "mean_states_per_eV_per_atom_in_ranges_from_the_fermi_level": {"−1.5 to 0 eV": 0.45, "−0.3 to 0 eV": 0.39, "0 to 0.3 eV": 0.39, "0 to 1.5 eV": 0.33}, "shares_at_the_fermi_level_percent": {"Rh 4d": 36, "Cu 3d": 4, "Au 5d": 3, "the rest": 57}, "states_at_the_fermi_level_per_eV_per_atom_of_its_element": {"Rh 4d": 0.62, "Cu 3d": 0.14, "Au 5d": 0.096}}, "structure": {"cell": {"a": 4.425, "c": 21.698}, "sites": [["Mg", "6c", 0, 0, 0.1229], ["Mg", "6c", 0, 0, 0.3732], ["Rh", "6c", 0, 0, 0.2505], ["Cu", "3a", 0, 0, 0], ["Au", "3b", 0, 0, 0.5]], "relaxed_in": "r²SCAN", "starting_structure": "a calculated one from the Alexandria database"}, "ground_state": {"method": "r²SCAN", "program": "our DFT code", "energy_above_hull_meV_per_atom": 36, "magnetic_order": "none"}, "notes_on_the_results": {"notes": ["Within 1.5 eV of the Fermi level the density of states, per eV and atom and averaged over about 0.1 eV, is highest (1.07) at the lower end of that range. Within 1.5 eV of the Fermi level it is lowest (0.21) at −0.50 eV.", "The rest of the states lies in shells that aren't named, such as most elements' outer s, or in no orbital, as between the atoms. At the Fermi level it is so large that the named shells are a poor description. Most metals' empty p shells aren't projected on, so their neighbours' counts and shares take in part of that weight."]}, "run_times": {"this_property": ["Our DFT code, r²SCAN single point with density of states (8 atoms, 10×10×10 k-mesh, 17×17×17 k-mesh for the density of states): 23 s on 16 vCPUs (AMD EPYC)."]}}